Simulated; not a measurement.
{"formula": "Au7Ge", "space_group": "Fm-3m", "property": "relaxed structure and formation energy", "method": {"name": "r²SCAN", "program": "dft", "known_error": "On alloys and other crystals with few anions or none in our tests, it missed measured formation enthalpies by 0.05 eV per atom and volumes by 1.5% on average. Its competing phases and elements may have used any of our builds. Put on one zero, their energies agreed within 0.13 meV per atom in nine of ten, but about one magnetic run in fifty ended in another state."}, "notes": ["A learned potential took the relaxation's first steps, and DFT finished it. No distortion of lower symmetry was looked for, except any that an order of spins or orbitals brings, so the crystal may be unstable against one.", "The values with spin–orbit coupling rest on a further run, with no atom moved. All the others leave it out.", "The hull is built from a list of measured and predicted phases of these elements, in the same method. Most of those were relaxed by a learned potential and then loosely by DFT, which in a few left the potential's cell as it was.", "In our tests the cohesive energies of 22 transition metals missed by 0.4 eV per atom on average, and a compound carries its elements' errors in proportion.", "The states at the Fermi level are averaged over about 0.1 eV.", "A label such as Au1 counts that element's sites, in the structure's order.", "The formation energy is relative to fcc Au and diamond Ge.", "Our list of phases has no other structure of this formula, so none was compared."], "structure": {"cell": {"a": 8.267}, "sites": [["Au", "4a", 0, 0, 0], ["Au", "24d", 0, 0.25, 0.25], ["Ge", "4b", 0.5, 0.5, 0.5]], "relaxed_in": "r²SCAN", "before_relaxation": {"source": "a calculated one from the Alexandria database", "space_group": "Fm-3m", "cell": {"a": 8.353}, "sites": [["Au", "4a", 0, 0, 0], ["Au", "24d", 0, 0.25, 0.25], ["Ge", "4b", 0.5, 0.5, 0.5]]}}, "values": {"formation_energy_eV_per_atom": 0.082, "energy_above_hull_meV_per_atom": 82, "cohesive_energy_eV_per_atom": 3.4, "band_gap_eV": 0.0, "states_at_fermi_level_per_eV_per_atom": 0.25, "unenhanced_sommerfeld_coefficient_mJ_per_K2_per_mol_of_atoms": 0.59, "density_g_per_cm3": 17.07, "volume_Å3_per_atom": 17.65, "magnetic_order": "none", "formation_energy_with_spin_orbit_eV_per_atom": 0.085, "band_gap_with_spin_orbit_eV": 0.0, "states_at_fermi_level_with_spin_orbit_per_eV_per_atom": 0.27, "dimensions_of_bonding": 3, "is_polar": false, "nearest_neighbours_Å": {"Au–Au": 2.92, "Au–Ge": 2.92}, "neighbours": {"Au1": "12 Au at 2.92 Å [cuboctahedron]", "Au2": "10 Au at 2.92 Å and 2 Ge at 2.92 Å [cuboctahedron]", "Ge": "12 Au at 2.92 Å [cuboctahedron]"}, "lowest_mixture_of_other_formulas": [{"formula": "Au", "share_of_atoms": 0.875}, {"formula": "Ge", "share_of_atoms": 0.125}], "energy_above_that_mixture_meV_per_atom": 82}, "notes_on_the_results": {"notes": ["No lower state came from starting with parallel or opposed spins."]}, "run_times": {"relaxation_and_ground_state": ["The learned potential PET-MAD, first guess at the structure, which DFT may not use (8 atoms): 12 s on 4 vCPUs (AMD EPYC).", "r²SCAN single point, 8 runs: from 6 s (8 atoms, 6×6×6 k-mesh, light settings) to 28 s (16 atoms, 108 k-points, spin-polarised, light settings) on 4 vCPUs (AMD EPYC), summing to 1.8 min.", "r²SCAN relaxation (8 atoms, 7×7×7 k-mesh, 5 steps): 11 s on 4 vCPUs (AMD EPYC).", "r²SCAN single point with band energies (8 atoms, 7×7×7 k-mesh, bands at 68 k-points): 11 s on 4 vCPUs (AMD EPYC).", "r²SCAN single point with density of states (8 atoms, 5×5×5 k-mesh, 10×10×10 k-mesh for the density of states): 11 s on 4 vCPUs (AMD EPYC).", "r²SCAN+SOC single point with density of states (8 atoms, 5×5×5 k-mesh, 10×10×10 k-mesh for the density of states): 12 s on 16 vCPUs (AMD EPYC).", "Together these used 13 vCPU-minutes."]}}